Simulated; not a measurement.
{"formula": "KAuSe", "space_group": "Cmcm", "property": "Seebeck coefficient against doping and temperature", "of": {"carriers": "electrons"}, "method": {"name": "Boltzmann equation at a constant relaxation time, on HSE06's bands with spin–orbit coupling, as our own script fitted them to its levels and r²SCAN's", "program": "The DFT code and BoltzTraP2 26.3.1", "known_error": "In our only tests with gaps over 1 eV in r²SCAN, on three oxides and TiCoSb, whose gaps reach 2.2 eV, it fell short of all 14 measured coefficients, typically by a third."}, "notes": ["BoltzTraP2 interpolated the bands from 219 k-points that symmetry leaves distinct, and misses further points near the edges by about 1 meV.", "Each mass is that of one parabolic band with as many electrons and the same conductivity or Seebeck coefficient.", "The values without an axis are for grains of all orientations side by side.", "While one sign of carrier conducts, the coefficient depends on how the relaxation time changes with energy, and not on its length. The second set of values has scattering in proportion to the density of states, which in doped crystals missed measurements by more, nearly always falling short, and sometimes had the wrong sign.", "Doping only moves the Fermi level in the static crystal's bands, which is crude at 10²¹ per cm³. Phonon drag and polarons are left out, and whether the crystal can be so doped or so heated isn't calculated.", "The remaining notes are on the crystal's structure and ground state.", "The gap in r²SCAN+rVV10 is typically 20 to 30% too narrow, by our tests.", "With spin–orbit coupling a gap in r²SCAN+rVV10 is usually too narrow, so it needn't be nearer the real one than the gap without."], "caution": "Some of these results are doubtful; see the notes after them.", "values": {"net_doping_per_cm3": [1e+18, 1e+19, 1e+20, 1e+21], "seebeck_coefficient_microvolt_per_K": {"300 K": [-447, -253, -91, -32], "600 K": [-538, -341, -160, -71], "900 K": [-601, -404, -218, -108]}, "seebeck_coefficient_with_scattering_by_density_of_states_microvolt_per_K": {"300 K": [-400, -211, -61, -2], "600 K": [-489, -293, -115, -1], "900 K": [-539, -342, -154, -12]}, "seebeck_coefficient_by_axis_microvolt_per_K": {"a": {"300 K": [-438, -242, -78, -36], "600 K": [-525, -329, -152, -84], "900 K": [-598, -401, -221, -126]}, "b": {"300 K": [-444, -253, -105, -37], "600 K": [-554, -358, -180, -82], "900 K": [-626, -429, -243, -124]}, "c": {"300 K": [-452, -257, -90, -29], "600 K": [-536, -339, -155, -61], "900 K": [-593, -396, -208, -93]}}, "conductivity_over_relaxation_time_1e18_per_ohm_m_s": {"300 K": [0.058, 0.57, 5.1, 42], "600 K": [0.053, 0.52, 5.0, 41], "900 K": [0.049, 0.49, 4.7, 39]}, "conductivity_over_relaxation_time_by_axis_1e18_per_ohm_m_s": {"a": {"300 K": [0.035, 0.34, 2.7, 23], "600 K": [0.029, 0.28, 2.5, 23], "900 K": [0.026, 0.26, 2.4, 22]}, "b": {"300 K": [0.034, 0.33, 3.1, 38], "600 K": [0.033, 0.33, 3.3, 37], "900 K": [0.034, 0.34, 3.4, 36]}, "c": {"300 K": [0.1, 1.0, 9.6, 66], "600 K": [0.096, 0.96, 9.0, 64], "900 K": [0.088, 0.87, 8.3, 60]}}, "fermi_level_above_the_conduction_band_bottom_eV": {"300 K": [-0.07, -0.01, 0.1, 0.42], "600 K": [-0.2, -0.08, 0.08, 0.4], "900 K": [-0.35, -0.17, 0.04, 0.37]}, "conductivity_mass_in_electron_masses": {"300 K": [0.49, 0.49, 0.55, 0.67], "600 K": [0.54, 0.54, 0.57, 0.68], "900 K": [0.57, 0.58, 0.6, 0.71]}, "seebeck_mass_in_electron_masses": {"300 K": [0.7, 0.7, 0.69, 1.1], "600 K": [0.71, 0.71, 0.72, 1.2], "900 K": [0.77, 0.77, 0.81, 1.3]}, "highest_power_factor_over_relaxation_time_1e10_W_per_m_K2_s": {"300 K": 4.7, "600 K": 21, "900 K": 46}, "doping_at_that_power_factor_per_cm3": {"300 K": 4e+19, "600 K": 1e+21, "900 K": 1e+21}, "seebeck_coefficient_at_that_power_factor_microvolt_per_K": {"300 K": -144, "600 K": -71, "900 K": -108}, "with_a_coefficient_of_at_least_100_microvolt_per_K": {"highest_power_factor_over_relaxation_time_1e10_W_per_m_K2_s": {"600 K": 13}, "doping_at_that_power_factor_per_cm3": {"600 K": 3e+20}, "seebeck_coefficient_at_that_power_factor_microvolt_per_K": {"600 K": -101}}, "gap_of_these_bands_eV": 2.62}, "structure": {"cell": {"a": 6.413, "b": 8.099, "c": 6.593}, "sites": [["K", "4c", 0, 0.3641, 0.25], ["Au", "4a", 0, 0, 0], ["Se", "4c", 0, 0.7785, 0.25]], "relaxed_in": "r²SCAN+rVV10", "starting_structure": "a measured one from the Crystallography Open Database"}, "ground_state": {"method": "r²SCAN+rVV10", "program": "dft", "energy_above_hull_meV_per_atom": 0, "magnetic_order": "none"}, "notes_on_the_results": {"notes": ["The bands are r²SCAN's, corrected by a fit to HSE06's own levels at 43 k-points. Near the edges the fit misses a point that is left out of it by about 3 meV, on average.", "The bands have a gap of 2.62 eV, against a gap of 2.11 eV in r²SCAN with spin–orbit coupling.", "Within 0.3 eV of their bottom, the conduction bands have minima at a point near k = (0, 0.11, 0) (2 valleys) and at a point near k = (0.14, 0, 0) (2 valleys, 0.27 eV higher). Here k is in the reciprocal axes of the conventional cell. Valleys with a barrier of under 15 meV between them count as one.", "The highest power factor is sought among the dopings of 10¹⁷ to 10²¹ per cm³ that give the coefficient the carriers' own sign, and leave the Fermi level within 0.5 eV of the gap. At 600 and 900 K it is still rising at one of those limits. At 600 K its coefficient is under 100 μV/K in size, so the carriers' own conduction of heat would leave a poor thermoelectric."]}, "run_times": {"this_property": ["r²SCAN single point, 2 runs (6 atoms): 7 s (60 k-points) and 9 s (216 k-points) on 4 vCPUs (AMD EPYC).", "r²SCAN single point with band energies, 3 runs (6 atoms, 60 k-points): from 7 s (bands at 16 k-points) to 11 s (bands at 76 k-points) on 4 vCPUs (AMD EPYC), summing to 26 s.", "r²SCAN+SOC single point with band energies, 3 runs (6 atoms, 60 k-points): from 14 s (bands at 50 k-points) to 23 s (bands at 154 k-points) on 16 vCPUs (AMD EPYC), summing to 53 s.", "r²SCAN+SOC single point with band energies, 2 runs (6 atoms, 60 k-points): 17 s (bands at 12 k-points) and 18 s (bands at 15 k-points) on 4 vCPUs (AMD EPYC).", "Gaussian-process model of a hybrid's correction to the bands, 3 runs: 1 to 2 s each on 4 vCPUs (AMD EPYC), summing to 4 s.", "HSE06+SOC single point with band energies, 2 runs (6 atoms, 36 k-points, light settings): 63 s (bands at 18 k-points) and 63 s (bands at 13 k-points) on 16 vCPUs (AMD EPYC).", "BoltzTraP2, band interpolation and Boltzmann transport (6 atoms, 5 bands, 219 irreducible k-points): 3 s on 4 vCPUs (AMD EPYC).", "BoltzTraP2, band interpolation and search for valleys (6 atoms, 5 bands, 219 irreducible k-points): 3 s on 4 vCPUs (AMD EPYC).", "Together these used 54 vCPU-minutes."]}}